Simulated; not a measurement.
{"formula": "Ca5MgTe6", "space_group": "C2/m", "property": "point defect", "of": {"defect": "Al on Mg's site"}, "method": {"name": "HSE06 supercell at one k-point, with the atoms held where r²SCAN+rVV10 left them after a search in PBEsol, and corrected for its size", "program": "VASP 6.6.1, with our DFT code for the band gap and the permittivities, and pydefect 0.10.1 for the correction"}, "notes": ["Charges from +1 to −1 were calculated, in a supercell of 48 atoms whose images lie 11.8 Å apart. There, at one mean-value k-point, away from Γ, VASP relaxed eleven defect structures with PBEsol, and then, with r²SCAN+rVV10, the best at each charge that the defect held. A relaxation stops, often at its first step in the second functional, once it is predicted to gain under 4 meV more in the first or 8 meV in the second, and that gain is counted. One that runs out of steps may have up to 50 meV left. The size correction (after Kumagai and Oba) uses a static permittivity of 13.2 to 13.5 by axis.", "Only the nearest neighbours are listed, so longer bonds may be left out.", "The remaining notes are on the crystal's structure and ground state.", "The gap in r²SCAN+rVV10 is typically 20 to 30% too narrow, by our tests.", "With spin–orbit coupling a gap in r²SCAN+rVV10 is usually too narrow, so it needn't be nearer the real one than the gap without."], "caution": "Some of these results are doubtful; see the notes after them.", "structure": {"cell": {"a": 7.693, "b": 13.328, "c": 7.691, "beta": 109.49}, "sites": [["Ca", "2a", 0, 0, 0], ["Ca", "4g", 0, 0.3307, 0], ["Ca", "4h", 0, 0.166, 0.5], ["Mg", "2d", 0, 0.5, 0.5], ["Te", "4i", 0.2592, 0, 0.7438], ["Te", "8j", 0.2425, 0.3384, 0.7435]], "relaxed_in": "r²SCAN+rVV10", "starting_structure": "a calculated one from the Alexandria database"}, "values": {"host_band_gap_eV": 2.37, "stable_charges": [1, 0, -1], "transition_levels": [{"charges": "+1/0", "above_valence_band_eV": 1.34, "below_conduction_band_eV": 1.04}, {"charges": "0/-1", "above_valence_band_eV": 1.56, "below_conduction_band_eV": 0.82}]}, "ground_state": {"method": "r²SCAN+rVV10", "program": "our DFT code", "energy_above_hull_meV_per_atom": 21, "magnetic_order": "none"}, "repeats": [{"of": "the study of a defect in HSE06", "report": ["Our DFT code repeated one HSE06 run for each charge that counts, on the structure that was picked from VASP's runs, with its own PAW files. Counting from the valence-band top, it has (+1/0) at 1.34 eV (1.34 eV); (0/−1) at 1.56 eV (1.56 eV). VASP's values are in brackets. The gap, the step from the supercell's k-point to the true valence-band top and the permittivity weren't repeated. Our DFT code's orbitals weren't examined, so VASP's runs decide which states count."], "run_times": {"this_calculation": ["Our DFT code, HSE06 single point, 4 runs (48 atoms, 1 k-point): from 66 s (charged cell) to 5.2 min (spin-polarised) on 16 vCPUs (Intel Xeon), summing to 10 min.", "pydefect, finite-size charge corrections, 2 runs: 3 s each on 4 vCPUs (Intel Xeon).", "Our DFT code, r²SCAN+rVV10 single point with band energies (12 atoms, 4×4×4 k-mesh, bands at 26 k-points): 16 s on 16 vCPUs (Intel Xeon).", "Together these used 2.8 vCPU-hours."]}}], "notes_on_the_results": {"notes": ["VASP then ran HSE06 on three of the defect's structures and on the perfect cell, with the atoms held. Those are the states that were stable in r²SCAN or might become so, and the hybrid hasn't tested any other charge. The valence-band top is the perfect cell's highest level, moved by r²SCAN's step from its k-point to the true top, and the gap of 2.4 eV is HSE06's by our DFT code. These values leave out spin–orbit coupling, which narrows the ground state's gap by 0.27 eV.", "As the Fermi level rises through the gap, the defect's charge goes from +1 to 0, then −1. (+1/0) lies 1.34 eV above the valence-band top and 1.04 eV below the conduction-band bottom. (0/−1) lies 1.56 eV above the valence-band top and 0.82 eV below the conduction-band bottom.", "Counting from the valence-band top, the study from r²SCAN+rVV10's energies, in the same gap, has (+1/0) at 1.29 eV; (0/−1) at 1.67 eV.", "At a charge of +1, it has 6 Te at 2.90 Å, where Mg had 6 Te at 3.05 Å. At a charge of 0, with one unpaired electron and 49% of the atoms' spin on one Al, it has 6 Te at 3.01 Å, where Mg had 6 Te at 3.05 Å. At a charge of −1, it has 6 Te at 3.14 Å, where Mg had 6 Te at 3.05 Å.", "The charge 0 is stable by only 0.11 eV, which is within this method's error, so it may not be stable at all."], "on_the_method": {"known_error": "Twenty donors' levels were 0.13 eV from measured ones on average, but the eight deeper than 0.1 eV were 0.3 off and the worst 1.2."}}, "run_times": {"this_property": ["Our DFT code, r²SCAN single point, 2 runs (12 atoms): 12 s (3×3×3 k-mesh) and 20 s (5×5×5 k-mesh) on 4 vCPUs (AMD EPYC).", "Our DFT code, r²SCAN single point with band energies (12 atoms, 3×3×3 k-mesh, bands at 73 k-points): 13 s on 16 vCPUs (AMD EPYC).", "Our DFT code, r²SCAN single point with band energies, 2 runs (12 atoms, 3×3×3 k-mesh): 17 s (bands at 23 k-points) and 18 s (bands at 32 k-points) on 4 vCPUs (AMD EPYC).", "Our DFT code, HSE06 single point with band energies, 2 runs (12 atoms, 3×3×3 k-mesh): 82 s (bands at 1 k-point) and 2.7 min (bands at 3 k-points) on 16 vCPUs (AMD EPYC).", "Our DFT code, r²SCAN single point with band energies (12 atoms, 4×4×4 k-mesh, bands at 4 k-points): 11 s on 4 vCPUs (AMD EPYC).", "Our DFT code, r²SCAN DFPT Γ-point phonons, permittivity and Born charges with their ground state (12 atoms, 36 k-points, further k-points of its own for the field's response): 73 s on 16 vCPUs (AMD EPYC).", "pydefect, finite-size charge corrections, 12 runs: 1 to 3 s each on 4 vCPUs, summing to 22 s.", "Its runs, timed or not, include those on the perfect crystal, and the semilocal search for the defect's structures."]}}